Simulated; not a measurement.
{"formula": "MgCuZn", "space_group": "Imma", "property": "plasma frequency and Fermi velocity", "method": {"name": "r²SCAN", "program": "The DFT code and BoltzTraP2 26.3.1", "known_error": "In our tests on 28 metals, its plasma frequencies missed the measured ones by 13% in the median and were mostly too high, most of all in the magnets Fe and FeSn, at 1.7 and 2.6 times the measured."}, "notes": ["BoltzTraP2 interpolated the bands from 865 irreducible k-points. The sums over the Fermi surface are at 300 K, without spin–orbit coupling. The plasma frequency is Drude's, unscreened. All electrons are taken to have one mean free path λ, which isn't calculated. Correlations that make electrons heavier are left out."], "structure": {"cell": {"a": 5.007, "b": 5.054, "c": 7.041}, "sites": [["Mg", "4e", 0, 0.25, 0.628], ["Cu", "4a", 0, 0, 0], ["Zn", "4c", 0.25, 0.25, 0.25]], "relaxed_in": "r²SCAN", "starting_structure": "a calculated one from the Materials Project"}, "values": {"plasma_frequency_eV": 6.47, "rms_fermi_velocity_1e5_m_per_s": 9.89, "resistivity_times_mean_free_path_1e-16_ohm_m2": 12.4, "lowest_plasma_frequency_eV": 6.2, "highest_plasma_frequency_eV": 6.71, "resistivity_times_mean_free_path_along_best_axis_1e-16_ohm_m2": 11.8, "resistivity_times_mean_free_path_along_worst_axis_1e-16_ohm_m2": 13.4}, "ground_state": {"method": "r²SCAN", "program": "dft", "energy_above_hull_meV_per_atom": 0, "magnetic_order": "none"}, "notes_on_the_results": {"notes": ["The plasma frequency is 6.71 eV along c, 6.50 along a and 6.20 along b, with a root mean square of 6.47. On their own k-mesh, these sums have 0.24 states per eV and atom at the Fermi level.", "The resistivity times λ is 11.8 × 10⁻¹⁶ Ω m² along c, 12.3 along a and 13.4 along b, with a harmonic mean of 12.4."]}, "run_times": {"this_property": ["r²SCAN single point with band energies, 4 runs (6 atoms, 8×8×8 k-mesh): from 14 s (bands at 125 k-points) to 20 s (bands at 320 k-points) on 4 vCPUs (AMD EPYC), summing to 74 s.", "r²SCAN single point with band energies (6 atoms, 8×8×8 k-mesh, bands at 865 k-points): 23 s on 16 vCPUs (Intel Xeon).", "BoltzTraP2, band interpolation and Boltzmann transport, 3 runs (6 atoms, 4 bands): from 10 s (125 irreducible k-points) to 12 s (865 irreducible k-points) on 4 vCPUs (Intel Xeon), summing to 32 s.", "Together these used 13 vCPU-minutes."]}}